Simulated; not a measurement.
{"formula": "NbN", "space_group": "I4_1md", "property": "Pockels effect", "method": {"name": "r²SCAN perturbation theory for χ⁽²⁾, the Raman tensors, the Born charges and the vibrations at Γ, in a clamped cell at 0 K and at low optical frequency", "program": "The DFT code, with our own scripts for combining those by Veithen, Gonze and Ghosez's formula", "known_error": "In our tests on three crystals whose gaps in r²SCAN are under 1.5 eV, CdSe's r was 0.9 times the measured one, GaAs's 1.4 times, and CuCl's had the wrong sign."}, "notes": ["r is in Voigt's notation, with x, y and z along a, b and c. Symmetry gives the entries that aren't listed, and all change sign in the inverted crystal.", "Each largest value is over all polarisations of the light and directions of the field. The field's sense, which isn't given, is the one that makes r positive, and its parts' signs follow that.", "A field E changes the refractive index n by −n³rE/2."], "caution": "The crystal's structure or ground state is in some doubt; see the notes after the results.", "structure": {"cell": {"a": 2.904, "c": 10.308}, "sites": [["Nb", "4a", 0, 0, 0], ["N", "4a", 0, 0, 0.4184]], "relaxed_in": "r²SCAN", "starting_structure": "a calculated one from the Alexandria database"}, "values": {"largest_r_pm_per_V": 2.1, "largest_n3r_pm_per_V": 217, "largest_n3r_over_the_permittivity_along_the_field_pm_per_V": 9.03, "of_the_largest_r": {"light_polarised": "at θ = 49° from z, at any φ", "field": "at θ = 53° from z and at the light's φ", "electrons_part_pm_per_V": 1.91, "ions_part_pm_per_V": 0.2, "clamped_permittivity_along_the_field": 24.9, "vibrations_that_give_most": [{"frequency_cm-1": 529, "part_pm_per_V": 0.12, "kinetic_energy": "87% on N and 13% on Nb"}, {"frequency_cm-1": 514, "part_pm_per_V": 0.11, "kinetic_energy": "94% on N"}, {"frequency_cm-1": 531, "part_pm_per_V": -0.04, "kinetic_energy": "89% on N and 11% on Nb"}]}, "of_the_largest_n3r_over_the_permittivity": {"light_polarised": "at θ = 57° from z, at any φ", "field": "at θ = 36° from z and at the light's φ", "refractive_index": 4.714, "r_pm_per_V": 2.01, "electrons_part_pm_per_V": 1.81, "ions_part_pm_per_V": 0.2, "clamped_permittivity_along_the_field": 23.3, "vibrations_that_give_most": [{"frequency_cm-1": 529, "part_pm_per_V": 0.15, "kinetic_energy": "87% on N and 13% on Nb"}, {"frequency_cm-1": 514, "part_pm_per_V": 0.08, "kinetic_energy": "94% on N"}]}, "r_pm_per_V": {"r51": -1.69, "r13": -1.55, "r33": -0.91}, "electrons_parts_pm_per_V": {"r51": -1.59, "r13": -1.42, "r33": -0.62}, "ions_parts_pm_per_V": {"r51": -0.09, "r13": -0.13, "r33": -0.29}, "refractive_indices_for_light_polarised": {"across c": 4.799, "along c": 4.532}}, "ground_state": {"method": "r²SCAN", "program": "dft", "energy_above_hull_meV_per_atom": 40, "magnetic_order": "none"}, "notes_on_the_results": {"notes": ["The electrons' response keeps r²SCAN's own gap, which is about 0.7 eV on its k-mesh, though a mesh can miss the band edges. The cell is clamped, as above its acoustic resonances, so the part that a piezoelectric strain adds is left out.", "The product n³r is largest for about the same light and field as r.", "The remaining notes are on the crystal's structure and ground state.", "The crystal lies 40 meV per atom above another structure of this formula, one built by analogy with a form of TaN, in space group P-62m.", "Another structure of this formula, one from the Materials Project in space group P-6m2, lies 34 meV per atom below the crystal.", "At its size, the gap in r²SCAN is typically 20 to 40% too narrow, by our tests, and can be under half the real one."]}, "run_times": {"this_property": ["r²SCAN DFPT Raman tensors and χ⁽²⁾ with their ground state (4 atoms, 8×8×8 k-mesh, 21×21×21 k-mesh for the density and further k-points of its own for the field's response): 2.0 min on 16 vCPUs (Intel Xeon).", "r²SCAN DFPT Γ-point phonons, permittivity and Born charges with their ground state (4 atoms, 512 k-points, 4,096-point k-mesh for the density and further k-points of its own for the field's response): 2.2 min on 4 vCPUs (Intel Xeon).", "Together these used 40 vCPU-minutes."]}}